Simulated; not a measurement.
{"formula": "InGaP2", "space_group": "P-4m2", "property": "point defect", "of": {"defect": "O on P's site"}, "method": {"name": "r²SCAN supercell at one k-point, searched from several starting structures in PBEsol, corrected for its size, and set against HSE06's band edges, with the energies of the states that are stable or nearly so from a larger supercell of 96 atoms", "program": "VASP 6.6.1, with our DFT code for the band edges and the permittivity, and pydefect 0.10.1 for the correction", "known_error": "Twenty donors' levels were 0.15 eV from measured ones on average, but the seven deeper than 0.1 eV were 0.4 off and the worst 1.4; formation energies were 0.5 eV off for Schottky and Frenkel pairs, nearly all in halides, and a like calculation of neutral oxygen vacancies was 0.8 eV off; those tests had no larger supercell."}, "notes": ["Charges from +1 to −3 were calculated, in a supercell of 48 atoms whose images lie 10.6 Å apart. There, at one mean-value k-point, away from Γ, VASP relaxed 17 defect structures with PBEsol, and then, with r²SCAN, the best at each charge that the defect held. A relaxation stops, often at its first step in the second functional, once it is predicted to gain under 4 meV more in the first or 8 meV in the second, and that gain is counted. One that runs out of steps may have up to 50 meV left. The size correction (after Kumagai and Oba) uses a static permittivity of 12.2 to 12.3 by axis.", "O₂ is taken as no richer than at 1000 K and 1 bar, and all else is at 0 K.", "The remaining notes are on the crystal's structure and ground state.", "The gap in r²SCAN is typically 20 to 30% too narrow, by our tests."], "caution": "Some of these results are doubtful; see the notes after them.", "values": {"host_band_gap_eV": 1.75, "stable_charges": [1, -1], "further_charges_may_be_stable": true, "transition_levels": [{"charges": "+1/-1", "above_valence_band_eV": 1.02, "below_conduction_band_eV": 0.73}], "formation_energy_with_fermi_level_at_valence_band_top_eV": {"+1": 1.02, "0": 2.08, "-1": 3.07, "-2": 5.57}, "formation_energy_with_fermi_level_in_mid_gap_eV": 1.9, "growth_for_these_energies": {"favours_the_defect": "most", "chemical_potentials_from_elements_at_0_K_eV": {"O": -3.28, "P": -0.76}, "in_equilibrium_with": ["the phases into which the crystal would decompose, in its place", "elemental In", "solid InP from the Materials Project", "solid Ga₂O₃ from the Materials Project"]}, "capture_of_a_carrier": {"charge_before": -1, "captures": "hole", "zero_phonon_line_eV": 0.99, "relaxation_energy_eV": 0.38, "mean_phonon_energy_meV": 23, "huang_rhys_factor": 16.9, "classical_barrier_to_nonradiative_capture_eV": 0.24, "emission_peak_if_radiative_eV": 0.6, "emission_width_at_300_K_eV": 0.34}}, "structure": {"cell": {"a": 4.002, "c": 5.718}, "sites": [["In", "1a", 0, 0, 0], ["Ga", "1c", 0.5, 0.5, 0.5], ["P", "2g", 0, 0.5, 0.2714]], "relaxed_in": "r²SCAN", "starting_structure": "an ordered model of a disordered alloy, made by putting other elements into a structure from the Materials Project or the Crystallography Open Database and relaxing it with the learned potential PET-OMat"}, "ground_state": {"method": "r²SCAN", "program": "our DFT code", "energy_above_hull_meV_per_atom": 29, "magnetic_order": "none"}, "notes_on_the_results": {"notes": ["Aligned by the mean electrostatic potential, HSE06's valence-band top lies 0.25 eV below r²SCAN's, and its conduction-band bottom 0.15 eV above r²SCAN's, whose gap is 1.35 eV with the supercell's settings. Unless it is said below, a deep level stays put while those edges move, so its depth changes by that edge's shift.", "With r²SCAN, VASP also relaxed the states that are stable or nearly so in a larger supercell, of 96 atoms whose images lie 14.0 Å apart, and corrected them likewise. That changed their energies by +0.03 eV at +1, +0.03 eV at 0 and +0.08 eV at −1. The results include those changes, while the structures, the relaxation that follows a capture and any other state's energy are the first cell's. Counting from the valence-band top, the first cell alone gave (+1/−1) at 1.00 eV.", "The level (+1/−1) takes more than one electron at once, but there the charge 0 lies 0.03 eV higher, so near that a negative U isn't shown.", "At a charge of +1, it has 2 Ga at 2.15 Å and 2 In at 2.38 Å, where P had 2 Ga at 2.39 Å and 2 In at 2.53 Å. At a charge of −1, it has 2 Ga at 1.94 Å and 2 In at 2.60 Å, where P had 2 Ga at 2.39 Å and 2 In at 2.53 Å, and lies 0.6 Å off the site.", "These energies put the crystal 29 meV per atom above its competing phases of other formulas, which is within the functional's error, so it is taken as level with them, which narrows the chemical potentials' range or fixes them.", "At a charge of −1 the defect can capture a hole from the valence-band top, which frees 0.99 eV. The atoms then move, by 6.4 amu^½ Å in mass-weighted distance, and give 0.38 eV to phonons, so the emission peaks at 0.60 eV. Of that relaxation, 0.04 eV is the correction for the cell's size, mostly for the ions' polarisation beyond it. The motion and its forces are only those within the cell. By the forces that set off that motion, the phonons' mean energy is 23 meV, and so the Huang–Rhys factor is 17. That makes the band 0.22 eV wide at half its height in the cold, and 0.34 eV at 300 K. The two states' parabolas cross 0.24 eV up, which is the classical barrier to capture without light. Any error in HSE06's gap passes into these energies. This capture is at the level (0/−1), 0.99 eV above the valence-band top and 0.76 eV below the conduction-band bottom. That isn't among the levels above, since the state at a charge of 0 misses being stable by 0.03 eV where it comes nearest. In that state, with one unpaired electron and 46% of the atoms' spin on two In, one O and one Ga, it has 2 Ga at 2.08 Å and 2 In at 2.38 Å, where P had 2 Ga at 2.39 Å and 2 In at 2.53 Å. Stiff modes rule the phonons' mean energy, so the Huang–Rhys factor is a lower bound. In our tests in GaN, this method's emission peaks were 0.15 to 0.9 eV too low.", "These numbers aren't settled, and are only for information. With the Fermi level at the valence-band top, the formation energy came out at 7.84 eV at a charge of −3.", "At a charge of −2, where it isn't stable, the last carriers may be the band's own, which only so small a cell holds near the defect. Only the nearest neighbours are listed, so longer bonds may be left out.", "The remaining notes are on the crystal's structure and ground state.", "Another structure of this formula, one from Alexandria in space group I-42d, lies 17 meV per atom below the crystal."]}, "run_times": {"this_property": ["Our DFT code, r²SCAN single point (4 atoms, 96 k-points): 8 s on 4 vCPUs (Intel Xeon Platinum 8488C).", "Our DFT code, HSE06 single point with band energies (4 atoms, 245 k-points, bands at 1 k-point): 27 s on 16 vCPUs (AMD EPYC).", "Our DFT code, r²SCAN single point with band energies (4 atoms, 245 k-points, bands at 4 k-points): 6 s on 4 vCPUs (AMD EPYC).", "Our DFT code, r²SCAN DFPT Γ-point phonons, permittivity and Born charges with their ground state (4 atoms, 256 k-points, 864-point k-mesh for the density and further k-points of its own for the field's response): 58 s on 4 vCPUs (Intel Xeon 6975P-C).", "pydefect, finite-size charge corrections, 21 runs: 2 s each on 4 vCPUs (AMD EPYC), summing to 42 s.", "Its runs, timed or not, include those on the perfect crystal, and any on an element, but not those behind its hull of competing phases."]}}